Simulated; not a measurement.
{"formula": "ZrPd5Au2", "space_group": "Pbam", "property": "relaxed structure and formation energy", "method": {"name": "r²SCAN", "program": "dft", "known_error": "On alloys and other crystals with few anions or none in our tests, it missed measured formation enthalpies by 0.05 eV per atom and volumes by 1.5% on average. Its competing phases and elements may have used any of our builds. Put on one zero, their energies agreed within 0.13 meV per atom in nine of ten, but about one magnetic run in fifty ended in another state."}, "notes": ["A learned potential took the relaxation's first steps, and DFT finished it. No distortion of lower symmetry was looked for, except any that an order of spins or orbitals brings, so the crystal may be unstable against one.", "The values with spin–orbit coupling rest on a further run, with no atom moved. All the others leave it out.", "The hull is built from a list of measured and predicted phases of these elements, in the same method. Most of those were relaxed by a learned potential and then loosely by DFT, which in a few left the potential's cell as it was.", "In our tests the cohesive energies of 22 transition metals missed by 0.4 eV per atom on average, and a compound carries its elements' errors in proportion.", "The states at the Fermi level are averaged over about 0.1 eV.", "A label such as Pd1 counts that element's sites, in the structure's order.", "The formation energy is relative to ω-Zr (lower in r²SCAN than its usual form), fcc Pd (ferromagnetic in r²SCAN, unlike the real metal; the moments lower that metal by about 10 meV per Pd atom) and fcc Au.", "Our list of phases has no other structure of this formula, so none was compared."], "values": {"formation_energy_eV_per_atom": -0.483, "energy_above_hull_meV_per_atom": 21, "cohesive_energy_eV_per_atom": 4.61, "band_gap_eV": 0.0, "states_at_fermi_level_per_eV_per_atom": 0.29, "unenhanced_sommerfeld_coefficient_mJ_per_K2_per_mol_of_atoms": 0.69, "density_g_per_cm3": 13.09, "volume_Å3_per_atom": 16.13, "magnetic_order": "none", "formation_energy_with_spin_orbit_eV_per_atom": -0.491, "band_gap_with_spin_orbit_eV": 0.0, "states_at_fermi_level_with_spin_orbit_per_eV_per_atom": 0.28, "dimensions_of_bonding": 3, "is_polar": false, "nearest_neighbours_Å": {"Zr–Pd": 2.73, "Pd–Au": 2.79}, "neighbours": {"Zr": "8 Pd (2 at 2.73, 4 at 2.80 and 2 at 2.83 Å) and 4 Au at 2.92 Å [cuboctahedron]", "Pd1": "4 Au at 2.82 Å, 2 Zr at 2.83 Å and 6 Pd (4 at 2.85 and 2 at 2.90 Å) [cuboctahedron]", "Pd2": "1 Zr at 2.73 Å, 4 Au (2 at 2.80 and 2 at 2.85 Å) and 7 Pd (4 at 2.83, 1 at 2.90 and 2 at 2.91 Å) [cuboctahedron]", "Pd3": "4 Au (1 at 2.79, 2 at 2.81 and 1 at 2.87 Å), 2 Zr at 2.80 Å and 6 Pd (2 at 2.83, 2 at 2.85 and 2 at 2.91 Å) [cuboctahedron]", "Au": "10 Pd at 2.79 to 2.87 Å and 2 Zr at 2.92 Å [cuboctahedron]"}, "shortest_distances_of_other_pairs_Å": {"Au–Au": 3.92}, "lowest_mixture_of_other_formulas": [{"formula": "Zr2Pd9Au", "space_group": "P4/mmm", "share_of_atoms": 0.5, "formation_energy_eV_per_atom": -0.626, "structure_is_from": "Alexandria"}, {"formula": "ZrPd6Au5", "space_group": "Cmmm", "share_of_atoms": 0.5, "formation_energy_eV_per_atom": -0.382, "structure_is_from": "Alexandria"}], "energy_above_that_mixture_meV_per_atom": 21}, "structure": {"cell": {"a": 5.652, "b": 11.245, "c": 4.06}, "sites": [["Zr", "2a", 0, 0, 0], ["Pd", "2c", 0, 0.5, 0], ["Pd", "4g", 0.0112, 0.2424, 0], ["Pd", "4h", 0.2407, 0.8791, 0.5], ["Au", "4h", 0.2334, 0.6291, 0.5]], "relaxed_in": "r²SCAN", "before_relaxation": {"source": "a calculated one from the Alexandria database", "space_group": "Pbam", "cell": {"a": 5.702, "b": 11.356, "c": 4.099}, "sites": [["Zr", "2a", 0, 0, 0], ["Pd", "2c", 0, 0.5, 0], ["Pd", "4g", 0.0118, 0.2431, 0], ["Pd", "4h", 0.2401, 0.8791, 0.5], ["Au", "4h", 0.2339, 0.629, 0.5]]}}, "notes_on_the_results": {"notes": ["No lower state came from starting with parallel spins.", "Its electrons could fill whole bands, but these overlap the next by at least 1.11 eV."]}, "run_times": {"relaxation_and_ground_state": ["The learned potential PET-MAD, first guess at the structure, which DFT may not use (16 atoms): 13 s on 4 vCPUs (AMD EPYC).", "r²SCAN single point, 2 runs (16 atoms): 12 s (140 k-points, light settings) and 23 s (32 k-points, spin-polarised) on 4 vCPUs (AMD EPYC).", "r²SCAN single point, 3 runs (16 atoms): from 12 s to 18 s (both of those: 140 k-points, spin-polarised, light settings) on 16 vCPUs (Intel Xeon), summing to 47 s.", "r²SCAN relaxation (16 atoms, 140 k-points, 5 steps): 22 s on 16 vCPUs (Intel Xeon).", "r²SCAN single point with band energies (16 atoms, 180 k-points, bands at 170 k-points): 12 s on 16 vCPUs (AMD EPYC).", "r²SCAN single point with density of states (16 atoms, 72 k-points, 576-point k-mesh for the density of states): 10 s on 16 vCPUs (AMD EPYC).", "r²SCAN+SOC single point with density of states (16 atoms, 72 k-points, 576-point k-mesh for the density of states): 76 s on 16 vCPUs (Intel Xeon).", "Together these used 48 vCPU-minutes."]}}